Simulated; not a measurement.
{"material": "amorphous SiO₂/largely crystalline HfO₂ with an oxide layer of 75% Sc and 25% Al", "family": "dipole layers between amorphous silica and largely crystalline hafnia", "design": {"dopant": "Sc", "codopant": "Al", "share": 25}, "added_cations_1e14_per_cm2": {"Al": 1.81, "Sc": 5.44}, "method": "Learned potentials made this structure. NEP89 quenched the two films, and PET-MAD relaxed them, and then, with every mass set to 25 u, melted the middle of the stack at 5000 K, held it at 3200 K for 4.5 ps, cooled it to 1400 K in 9 ps and then to 100 K, and relaxed it. r²SCAN at 500 eV (PAW, Γ point, dipole correction) then relaxed it for up to 12 steps, towards 0.12 eV/Å. Atoms tagged 0 stayed where the potentials put them, and those tagged 2 moved as one body. The undoped stacks' and crystalline oxides' values were calculated beforehand in the DFT code, with the same PAW files. A threshold shift is the vacuum step of a blank, which is the same stack with a layer of HfO₂, less this stack's.", "check_against_measurements": "This method missed its check: for six elements, differences between mean shifts were 0.32 V off, where 0.25 was allowed and predicting no change gives 0.44. That supports a large change's direction, and not its size. The other quantities are unchecked. Measured with Al alone, in other stacks: +40 mV for each 10¹⁴/cm² (Suarez-Segovia et al., IEEE Electron Device Letters), and +0.12 V for 0.56 nm of its oxide (Zheng et al., IEEE Transactions on Electron Devices, 2022). Measured with Sc alone, in other stacks: −0.05 V for a whole film of its oxide, with fixed charge taken out (Adachi et al., ECS Transactions 11(4), 157, 2007).", "limits": "There is no silicon channel, gate metal or fixed charge, and the layer was put at the interface by hand. The potentials have no explicit long-range electrostatics. PET-MAD's energies favour large dipoles more than r²SCAN's do, so it probably exaggerates differences between layers. The slab's free faces can set its gap. The melt's height is fixed by an assumed volume for each oxide, which the added thickness mostly repeats.", "note": "This is one small glass. Its step scatters from glass to glass by 0.6 to 1.2 V, depending on the layer, so only the mean of many is a prediction. A state's shares are as the DFT code divides it among the atoms, and another division would give other shares.", "zero_of_the_shifts": "The blank only adds HfO₂ to HfO₂, which should shift nothing, yet its vacuum step lies 0.26 ± 0.05 V from that of the stack with no layer, for an unknown cause. So the zero of these shifts is unsure by about that much, and those from the blank were mostly more negative than the measured ones. This layer's mean shift is negative from the blank and positive from the stack with no layer, so the calculation doesn't show which way it moves a threshold.", "threshold_shift_of_all_cells_V": {"mean": -0.063, "standard_error": 0.067, "cells": 127, "mean_from_the_stack_with_no_layer": 0.198}, "r2SCAN": {"vacuum_step_hafnia_less_silica_eV": -1.254, "slab_gap_eV": 3.785, "highest_filled_state_shares": {"O": 0.94, "Si": 0.0, "Hf": 0.05, "Sc": 0.01, "Al": 0.01}, "lowest_empty_state_shares": {"O": 0.39, "Si": 0.0, "Hf": 0.61, "Sc": 0.0, "Al": 0.0}, "threshold_shift_V": 0.109, "largest_force_left_eV_per_angstrom": 0.107, "dopants": {"Al": {"effective_coordination_number": 4.3, "oxygen_bond_angstrom": 1.821, "share_of_its_oxygens_on_Si": 0.22, "share_of_its_oxygens_on_Hf": 0.78}, "Sc": {"effective_coordination_number": 4.73, "oxygen_bond_angstrom": 2.069, "share_of_its_oxygens_on_Si": 0.29, "share_of_its_oxygens_on_Hf": 0.71}}, "Si_O_Si_bridges": 44, "oxygens_on_one_Si": 8, "O_O_bonds": 0}, "structure_from_the_learned_potentials": {"cell_angstrom": [10.5, 10.5, 29.0], "elements": "O O O O O O O O O Si O O Si Si O Si Si Si O O O O O O O Si O O O O O Si O O O O O O O O O O Si Si Si O Si O O O Si O O O Si Si O O Si Si Si O Si O Si Si O O Si O Si Si O Hf O O Hf Hf Hf O O Hf Hf O O O O Hf O O O O Hf Hf Hf Hf Hf O O O O Hf Hf O O O Hf O Hf O O O Hf Hf O O Hf O O Hf O Hf O O O Hf Hf O O O O O O Hf O O O O O O O O O O Sc Al Sc O O Sc Sc O O O O O Al O Sc O Sc O O O", "tags": "01101110110101000101001000100111001000011100110111111101000100000100111121112212122111121122111111222112222212221121222222121221111122122212111111111111111111111111", "positions_angstrom": [[2.528, 2.356, 7.924], [2.953, 8.027, 11.05], [9.414, 0.5, 10.752], [9.384, 2.866, 5.651], [2.537, 2.446, 12.452], [0.656, 4.38, 11.854], [9.608, 10.215, 13.396], [5.701, 1.542, 8.309], [4.106, 2.058, 10.391], [1.707, 7.889, 10.071], [9.777, 0.232, 5.921], [0.824, 6.692, 10.688], [1.121, 2.605, 8.698], [9.318, 0.88, 12.332], [4.651, 5.591, 5.381], [5.046, 5.304, 8.536], [5.757, 1.38, 6.696], [9.852, 9.676, 9.938], [10.267, 6.33, 7.737], [7.864, 1.442, 12.816], [6.161, 8.542, 8.039], [0.676, 4.146, 8.541], [5.957, 8.648, 15.469], [8.3, 8.687, 6.369], [2.06, 7.514, 8.522], [2.782, 2.344, 6.305], [3.507, 0.611, 19.832], [6.246, 7.569, 5.596], [6.214, 5.723, 7.504], [9.11, 8.509, 10.756], [0.924, 9.316, 10.059], [10.295, 5.598, 11.237], [2.756, 3.814, 5.617], [6.211, 10.37, 6.222], [6.688, 2.092, 10.643], [10.495, 1.789, 7.856], [9.468, 9.701, 8.375], [2.093, 6.323, 6.212], [4.251, 1.66, 6.083], [5.181, 9.126, 10.369], [1.18, 2.259, 10.256], [6.993, 7.212, 10.434], [6.706, 8.83, 6.542], [8.045, 3.649, 6.238], [4.087, 9.035, 11.592], [6.588, 3.799, 12.705], [3.29, 5.213, 6.2], [6.15, 3.519, 16.066], [10.424, 2.034, 12.559], [4.785, 6.659, 9.376], [3.781, 1.536, 11.894], [5.508, 4.027, 9.377], [7.621, 8.075, 12.959], [0.005, 2.35, 15.481], [1.117, 7.121, 7.251], [6.592, 2.284, 12.251], [1.428, 1.684, 5.656], [7.371, 4.934, 5.409], [9.78, 4.975, 8.503], [1.09, 2.807, 11.785], [6.162, 5.963, 5.898], [6.855, 2.518, 6.261], [9.676, 9.382, 6.804], [8.59, 4.231, 7.677], [10.389, 1.69, 6.225], [5.816, 7.911, 9.508], [3.717, 4.89, 7.73], [0.492, 8.458, 6.559], [8.143, 7.499, 11.523], [9.309, 5.137, 10.022], [5.483, 2.431, 9.627], [9.694, 3.717, 15.889], [3.498, 9.13, 23.619], [3.378, 4.176, 17.258], [10.413, 2.763, 19.613], [5.144, 5.569, 17.69], [1.749, 2.729, 23.188], [1.75, 7.978, 23.186], [1.892, 6.81, 19.534], [7.001, 6.689, 23.555], [8.676, 4.278, 14.808], [3.498, 5.314, 22.088], [5.249, 7.977, 23.187], [5.407, 0.185, 17.929], [1.88, 5.416, 18.088], [3.235, 5.623, 15.836], [6.853, 5.453, 19.877], [0.003, 0.064, 22.088], [10.485, 5.841, 19.957], [0.271, 4.837, 16.354], [10.497, 3.88, 23.612], [5.248, 9.444, 21.799], [1.563, 1.463, 19.493], [5.485, 1.457, 19.534], [5.251, 6.86, 19.501], [1.809, 1.338, 16.225], [4.753, 6.972, 16.197], [3.459, 8.164, 19.453], [0.0, 6.69, 23.555], [3.5, 1.44, 23.561], [1.75, 4.193, 21.797], [7.106, 9.433, 17.009], [5.192, 1.706, 16.338], [8.752, 9.448, 21.795], [1.751, 1.467, 21.607], [8.752, 6.719, 21.601], [8.749, 2.727, 23.181], [0.0, 9.131, 23.613], [8.774, 1.58, 19.322], [6.996, 3.878, 23.608], [5.246, 1.465, 21.601], [7.0, 1.438, 23.552], [8.464, 7.0, 19.51], [3.601, 9.518, 17.894], [5.249, 6.716, 21.603], [3.381, 2.798, 15.778], [5.248, 2.728, 23.182], [8.749, 4.196, 21.794], [8.755, 1.468, 21.599], [10.499, 5.313, 22.086], [1.752, 6.715, 21.603], [7.0, 0.062, 22.086], [10.487, 0.108, 19.902], [3.499, 3.881, 23.614], [5.153, 1.643, 12.789], [6.998, 5.313, 22.086], [3.499, 0.063, 22.092], [8.584, 5.676, 18.022], [0.523, 7.315, 14.731], [4.776, 8.467, 12.9], [3.565, 5.599, 20.022], [4.713, 2.726, 18.102], [1.752, 9.442, 21.795], [8.751, 7.98, 23.183], [9.276, 0.485, 17.672], [3.499, 6.688, 23.558], [10.5, 1.439, 23.558], [5.247, 4.195, 21.792], [5.439, 8.155, 17.784], [7.0, 9.129, 23.612], [5.872, 6.336, 14.545], [1.651, 0.068, 17.984], [1.898, 2.698, 17.899], [8.755, 8.624, 18.322], [7.062, 4.339, 17.98], [6.104, 7.975, 13.852], [10.402, 4.514, 18.375], [3.38, 10.476, 11.845], [8.938, 3.282, 17.337], [9.31, 0.57, 15.505], [1.46, 6.69, 16.252], [3.099, 8.095, 16.562], [0.62, 10.383, 15.632], [3.593, 0.337, 16.198], [7.13, 0.356, 19.969], [7.11, 2.739, 19.201], [10.358, 9.549, 18.252], [8.596, 9.083, 15.692], [9.56, 8.34, 14.16], [0.853, 8.023, 18.256], [6.789, 4.53, 14.472], [6.823, 7.978, 19.934], [9.17, 6.356, 12.164], [7.008, 0.741, 16.043]]}, "structure_after_r2SCAN": {"cell_angstrom": [10.5, 10.5, 29.0], "elements": "O O O O O O O O O Si O O Si Si O Si Si Si O O O O O O O Si O O O O O Si O O O O O O O O O O Si Si Si O Si O O O Si O O O Si Si O O Si Si Si O Si O Si Si O O Si O Si Si O Hf O O Hf Hf Hf O O Hf Hf O O O O Hf O O O O Hf Hf Hf Hf Hf O O O O Hf Hf O O O Hf O Hf O O O Hf Hf O O Hf O O Hf O Hf O O O Hf Hf O O O O O O Hf O O O O O O O O O O Sc Al Sc O O Sc Sc O O O O O Al O Sc O Sc O O O", "tags": "01101110110101000101001000100111001000011100110111111101000100000100111121112212122111121122111111222112222212221121222222121221111122122212111111111111111111111111", "positions_angstrom": [[2.528, 2.356, 7.924], [2.942, 8.055, 11.057], [9.412, 0.54, 10.732], [9.384, 2.866, 5.651], [2.529, 2.468, 12.449], [0.698, 4.435, 11.83], [9.659, 10.296, 13.37], [5.701, 1.542, 8.309], [4.104, 2.073, 10.388], [1.706, 7.919, 10.065], [9.777, 0.232, 5.921], [0.8, 6.739, 10.67], [1.121, 2.605, 8.698], [9.315, 0.943, 12.31], [4.651, 5.591, 5.381], [5.046, 5.304, 8.536], [5.757, 1.38, 6.696], [9.857, 9.706, 9.939], [10.267, 6.33, 7.737], [7.854, 1.468, 12.811], [6.161, 8.542, 8.039], [0.676, 4.146, 8.541], [5.97, 8.757, 15.457], [8.3, 8.687, 6.369], [2.06, 7.514, 8.522], [2.782, 2.344, 6.305], [3.511, 0.73, 19.833], [6.246, 7.569, 5.596], [6.214, 5.723, 7.504], [9.119, 8.548, 10.771], [0.934, 9.354, 10.047], [10.296, 5.631, 11.227], [2.756, 3.814, 5.617], [6.211, 10.37, 6.222], [6.679, 2.103, 10.651], [10.495, 1.789, 7.856], [9.468, 9.701, 8.375], [2.093, 6.323, 6.212], [4.251, 1.66, 6.083], [5.162, 9.143, 10.347], [1.188, 2.272, 10.256], [7.002, 7.251, 10.441], [6.706, 8.83, 6.542], [8.045, 3.649, 6.238], [4.085, 9.063, 11.584], [6.593, 3.835, 12.704], [3.29, 5.213, 6.2], [6.158, 3.645, 16.064], [10.387, 2.128, 12.531], [4.796, 6.656, 9.385], [3.777, 1.565, 11.891], [5.51, 4.026, 9.368], [7.637, 8.125, 12.964], [0.026, 2.475, 15.511], [1.117, 7.121, 7.251], [6.586, 2.318, 12.256], [1.428, 1.684, 5.656], [7.371, 4.934, 5.409], [9.78, 4.975, 8.503], [1.094, 2.853, 11.773], [6.162, 5.963, 5.898], [6.855, 2.518, 6.261], [9.676, 9.382, 6.804], [8.59, 4.231, 7.677], [10.389, 1.69, 6.225], [5.815, 7.92, 9.511], [3.717, 4.89, 7.73], [0.492, 8.458, 6.559], [8.153, 7.536, 11.531], [9.313, 5.14, 10.021], [5.483, 2.434, 9.625], [9.702, 3.841, 15.896], [3.486, 9.264, 23.633], [3.383, 4.298, 17.266], [10.41, 2.87, 19.614], [5.132, 5.693, 17.704], [1.736, 2.864, 23.203], [1.737, 8.113, 23.2], [1.875, 6.928, 19.545], [6.988, 6.824, 23.569], [8.693, 4.372, 14.79], [3.486, 5.449, 22.102], [5.237, 8.112, 23.201], [5.444, 0.327, 17.942], [1.881, 5.533, 18.109], [3.238, 5.745, 15.85], [6.847, 5.583, 19.886], [-0.01, 0.199, 22.102], [10.471, 5.956, 19.972], [0.268, 4.966, 16.371], [10.484, 4.014, 23.626], [5.235, 9.579, 21.813], [1.561, 1.565, 19.498], [5.492, 1.597, 19.547], [5.239, 6.994, 19.515], [1.819, 1.448, 16.243], [4.751, 7.088, 16.208], [3.444, 8.282, 19.458], [-0.013, 6.825, 23.569], [3.488, 1.574, 23.575], [1.737, 4.328, 21.811], [7.11, 9.555, 16.996], [5.209, 1.832, 16.352], [8.739, 9.583, 21.809], [1.739, 1.602, 21.621], [8.74, 6.854, 21.615], [8.736, 2.862, 23.196], [-0.012, 9.266, 23.627], [8.772, 1.686, 19.337], [6.984, 4.013, 23.622], [5.233, 1.6, 21.615], [6.988, 1.573, 23.566], [8.454, 7.124, 19.518], [3.63, 9.645, 17.911], [5.236, 6.851, 21.617], [3.394, 2.916, 15.789], [5.235, 2.863, 23.196], [8.736, 4.331, 21.808], [8.742, 1.603, 21.613], [10.486, 5.448, 22.101], [1.739, 6.85, 21.617], [6.987, 0.196, 22.1], [10.471, 0.216, 19.91], [3.487, 4.016, 23.628], [5.141, 1.694, 12.793], [6.986, 5.448, 22.1], [3.487, 0.198, 22.106], [8.568, 5.806, 18.025], [0.513, 7.424, 14.76], [4.798, 8.514, 12.886], [3.553, 5.719, 20.041], [4.73, 2.871, 18.117], [1.74, 9.577, 21.809], [8.738, 8.115, 23.197], [9.281, 0.602, 17.673], [3.486, 6.823, 23.572], [10.487, 1.574, 23.572], [5.234, 4.329, 21.806], [5.438, 8.291, 17.786], [6.987, 9.264, 23.626], [5.885, 6.423, 14.569], [1.639, 0.161, 17.997], [1.927, 2.795, 17.92], [8.726, 8.75, 18.318], [7.049, 4.464, 17.985], [6.119, 8.049, 13.858], [10.391, 4.622, 18.392], [3.384, 10.504, 11.849], [8.937, 3.415, 17.332], [9.325, 0.696, 15.502], [1.459, 6.816, 16.276], [3.1, 8.21, 16.596], [0.628, 10.497, 15.642], [3.611, 0.455, 16.238], [7.126, 0.489, 19.989], [7.122, 2.86, 19.207], [10.34, 9.662, 18.261], [8.599, 9.216, 15.67], [9.572, 8.447, 14.163], [0.81, 8.125, 18.269], [6.804, 4.617, 14.453], [6.812, 8.097, 19.951], [9.165, 6.376, 12.156], [7.016, 0.866, 16.035]]}, "run_times": ["melt and quench of 2 cells with the learned potential PET-MAD, 64 runs (164 atoms): 2,057 to 5,938 s each on 4 vCPUs (AMD EPYC, Intel Xeon).", "r²SCAN relaxation, 128 runs (164 atoms): 103 to 852 s each on 16 vCPUs (AMD EPYC, Intel Xeon).", "HSE06 single point, 4 runs (164 atoms): 403 to 654 s each on 16 vCPUs (AMD EPYC)."]}